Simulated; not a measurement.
{"formula": "Cs3AsS4", "space_group": "Pnma", "property": "point defect", "of": {"defect": "Cl on S's site", "site": ["S", "4c", 0.2129, 0.25, 0.746]}, "method": {"name": "HSE06 supercell at one k-point, with the atoms held where r²SCAN+rVV10 left them after a search in PBEsol, and corrected for its size", "program": "VASP 6.6.1, with our DFT code for the band gap and the permittivities, and pydefect 0.10.1 for the correction"}, "notes": ["Charges from +1 to −1 were calculated, in a supercell of 64 atoms whose images lie 13.7 Å apart. There, at one mean-value k-point, away from Γ, VASP relaxed 13 defect structures with PBEsol, and then, with r²SCAN+rVV10, the best at each charge that the defect held. A relaxation stops, often at its first step in the second functional, once it is predicted to gain under 4 meV more in the first or 8 meV in the second, and that gain is counted. One that runs out of steps may have up to 50 meV left. The size correction (after Kumagai and Oba) uses a static permittivity of 6.5 to 8.5 by axis. Of three sites it is on the one that is lowest at a charge of +1, by 0.06 and 0.08 eV in PBEsol. Its other charges were started only there, and on another site its levels may differ.", "Only the nearest neighbours are listed, so longer bonds may be left out.", "The remaining notes are on the crystal's structure and ground state.", "The gap in r²SCAN+rVV10 is typically 20 to 30% too narrow, by our tests."], "caution": "Some of these results are doubtful; see the notes after them.", "structure": {"cell": {"a": 9.691, "b": 11.579, "c": 9.68}, "sites": [["Cs", "4c", 0.1577, 0.25, 0.0938], ["Cs", "8d", 0.0373, 0.5391, 0.2956], ["As", "4c", 0.2255, 0.25, 0.522], ["S", "4c", 0.018, 0.25, 0.4343], ["S", "4c", 0.2129, 0.25, 0.746], ["S", "8d", 0.1682, 0.5948, 0.9551]], "relaxed_in": "r²SCAN+rVV10", "starting_structure": "a calculated one from the Alexandria database"}, "values": {"host_band_gap_eV": 3.47, "stable_charges": [1, 0, -1], "transition_levels": [{"charges": "+1/0", "above_valence_band_eV": 1.63, "below_conduction_band_eV": 1.85}, {"charges": "0/-1", "above_valence_band_eV": 2.04, "below_conduction_band_eV": 1.44}]}, "ground_state": {"method": "r²SCAN+rVV10", "program": "our DFT code", "energy_above_hull_meV_per_atom": 0, "magnetic_order": "none"}, "notes_on_the_results": {"notes": ["VASP then ran HSE06 on three of the defect's structures and on the perfect cell, with the atoms held. Those are the states that were stable in r²SCAN or might become so, and the hybrid hasn't tested any other charge. The valence-band top is the perfect cell's highest level, moved by r²SCAN's step from its k-point to the true top, and the gap of 3.5 eV is HSE06's by our DFT code.", "As the Fermi level rises through the gap, the defect's charge goes from +1 to 0, then −1. (+1/0) lies 1.63 eV above the valence-band top and 1.85 eV below the conduction-band bottom. (0/−1) lies 2.04 eV above the valence-band top and 1.44 eV below the conduction-band bottom.", "Counting from the valence-band top, the study from r²SCAN+rVV10's energies, in the same gap, has (+1/0) at 1.48 eV; (0/−1) at 2.02 eV.", "At a charge of +1, it has 1 As at 2.42 Å, where S had 1 As at 2.17 Å. At a charge of 0, with one unpaired electron and 85% of the atoms' spin on one As and three S, it has 1 As at 2.89 Å and 5 Cs at 3.21 to 3.42 Å, where S had 1 As at 2.17 Å and 5 Cs at 3.41 to 3.47 Å, and lies 0.5 Å off the site. At a charge of −1, it has 5 Cs at 3.02 to 3.42 Å and 1 As at 3.24 Å, where S had 1 As at 2.17 Å and 4 Cs at 3.47 Å, and lies 1.0 Å off the site.", "HSE06 often makes so wide a gap too narrow, by a few tenths of an eV or, in the widest, by over 2 eV, so levels may lie further from one edge or both than is given, and one just inside the true gap may be missed."], "on_the_method": {"known_error": "Twenty donors' levels were 0.13 eV from measured ones on average, but the eight deeper than 0.1 eV were 0.3 off and the worst 1.2."}}, "run_times": {"this_property": ["Our DFT code, r²SCAN single point (32 atoms, 8 k-points): 21 s on 4 vCPUs (Intel Xeon).", "Our DFT code, r²SCAN single point (32 atoms, 36 k-points): 8 s on 16 vCPUs (AMD EPYC).", "Our DFT code, r²SCAN single point with band energies, 3 runs (32 atoms): from 9 s (3×3×3 k-mesh, bands at 4 k-points) to 41 s (8 k-points, bands at 46 k-points) on 16 vCPUs, summing to 64 s.", "Our DFT code, HSE06 single point (32 atoms, 4 k-points): 92 s on 32 vCPUs (Intel Xeon).", "Our DFT code, r²SCAN DFPT Γ-point phonons, permittivity and Born charges with their ground state (32 atoms, 3×3×3 k-mesh, further k-points of its own for the field's response): 3.9 min on 16 vCPUs (Intel Xeon).", "pydefect, finite-size charge corrections, 14 runs: 2 to 3 s each on 4 vCPUs (AMD EPYC), summing to 34 s.", "Its runs, timed or not, include those on the perfect crystal, and the semilocal search for the defect's structures."]}}